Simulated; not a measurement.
{"series": "Ions by the loss of X from Cu(NMe3)X, in the gas", "what_changes": "the ligand X", "about": "These values are gathered from the members' own records, and the series may have further members that aren't given here. A pair of members is compared in the methods that have both. The methods disagree on it if two put it in opposite orders, each by more than any stated margin, and it's otherwise too close to tell if one is within that margin. Signs are counted likewise. A percentage is null where the mean size is within the margin. Agreement between methods doesn't show that they're right.", "quantities": [{"quantity": "the threshold at 0 K of dissociative attachment, with the electron on what is lost, in eV", "methods_and_checks": ["A threshold is the least energy that an electron has to bring for the parts at rest, with no barrier or resonance calculated, and a negative one means that the step gives out energy. Single points in PySCF, in a triple-zeta basis with diffuse functions (quadruple zeta for CCSD(T)), on ωB97X-D3(BJ) structures, with a shared spin–orbit shift and, unless the value is vertical, zero-point energy. A member may never have been made. Each ion has the lowest form that any start reached. Other isomers weren't searched for, and may lie lower. Thresholds of attachment aren't checked against measurements."], "members": [{"member": "e⁻ + CuCp(NMe3) → Cu(NMe3) + Cp⁻ (X = Cp)", "ωB97M-V": 1.53, "PBE0-D3(BJ)": 1.39, "r²SCAN-D4": 1.49, "B2GP-PLYP-D3(BJ)": 1.55}, {"member": "e⁻ + CuCl(NMe3) → Cu(NMe3) + Cl⁻ (X = Cl)", "ωB97M-V": 1.45, "PBE0-D3(BJ)": 1.4, "r²SCAN-D4": 1.46, "B2GP-PLYP-D3(BJ)": 1.52, "CCSD(T)": 1.58}, {"member": "e⁻ + Cu(acac)(NMe3) → Cu(NMe3) + acac⁻ (X = acac, acetylacetonato)", "ωB97M-V": 1.38, "PBE0-D3(BJ)": 1.26, "r²SCAN-D4": 1.38, "B2GP-PLYP-D3(BJ)": 1.46}], "agreement": {"margin": 0.05, "all methods": {"on_each_member's_sign": {"agree": 3, "disagree": 0}, "on_each_pair's_order": {"agree": 2, "disagree": 0, "too_close_to_tell": 1}}, "PBE0-D3(BJ) against ωB97M-V": {"on_each_member's_sign": {"agree": 3, "disagree": 0}, "on_each_pair's_order": {"agree": 2, "disagree": 0, "too_close_to_tell": 1}, "mean_difference": -0.103, "mean_absolute_difference_as_percent_of_the_mean_size": 7.1, "mean_absolute_difference_in_changes_between_members_as_percent_of_their_mean_size": 60.0}, "r²SCAN-D4 against ωB97M-V": {"on_each_member's_sign": {"agree": 3, "disagree": 0}, "on_each_pair's_order": {"agree": 2, "disagree": 0, "too_close_to_tell": 1}, "mean_difference": -0.01, "mean_absolute_difference_as_percent_of_the_mean_size": 1.1, "mean_absolute_difference_in_changes_between_members_as_percent_of_their_mean_size": 33.3}, "B2GP-PLYP-D3(BJ) against ωB97M-V": {"on_each_member's_sign": {"agree": 3, "disagree": 0}, "on_each_pair's_order": {"agree": 2, "disagree": 0, "too_close_to_tell": 1}, "mean_difference": 0.0567, "mean_absolute_difference_as_percent_of_the_mean_size": 3.9, "mean_absolute_difference_in_changes_between_members_as_percent_of_their_mean_size": 40.0}}}, {"quantity": "the threshold at 0 K of dissociative ionisation, in eV", "methods_and_checks": ["A threshold is the least energy that an electron has to bring for the parts at rest, with no barrier or resonance calculated, and a negative one means that the step gives out energy. Single points in PySCF, in a triple-zeta basis with diffuse functions (quadruple zeta for CCSD(T)), on ωB97X-D3(BJ) structures, with a shared spin–orbit shift and, unless the value is vertical, zero-point energy. A member may never have been made. Each ion has the lowest form that any start reached. Other isomers weren't searched for, and may lie lower. The check that follows covers only the members that are marked as within it. On 16 measured thresholds of dissociative ionisation (of halomethanes, three hydrides and three carbonyls), ωB97M-V is off by a mean of 0.25 eV (2.1%), which passes the limit of 3% that was set beforehand, as do its trends."], "members": [{"member": "e⁻ + CuCp(NMe3) → Cu(NMe3)⁺ + Cp + 2 e⁻ (X = Cp)", "ωB97M-V": 8.78, "PBE0-D3(BJ)": 8.73, "r²SCAN-D4": 8.98, "B2GP-PLYP-D3(BJ)": 8.9}, {"member": "e⁻ + CuCl(NMe3) → Cu(NMe3)⁺ + Cl + 2 e⁻ (X = Cl)", "ωB97M-V": 10.5, "PBE0-D3(BJ)": 10.52, "r²SCAN-D4": 10.83, "B2GP-PLYP-D3(BJ)": 10.54, "CCSD(T)": 10.59}, {"member": "e⁻ + Cu(acac)(NMe3) → Cu(NMe3)⁺ + acac + 2 e⁻ (X = acac, acetylacetonato)", "ωB97M-V": 9.56, "PBE0-D3(BJ)": 9.55, "r²SCAN-D4": 9.89, "B2GP-PLYP-D3(BJ)": 9.78}], "agreement": {"margin": 0.05, "all methods": {"on_each_member's_sign": {"agree": 3, "disagree": 0}, "on_each_pair's_order": {"agree": 3, "disagree": 0}}, "PBE0-D3(BJ) against ωB97M-V": {"on_each_member's_sign": {"agree": 3, "disagree": 0}, "on_each_pair's_order": {"agree": 3, "disagree": 0}, "mean_difference": -0.0133, "mean_absolute_difference_as_percent_of_the_mean_size": 0.3, "mean_absolute_difference_in_changes_between_members_as_percent_of_their_mean_size": 4.1}, "r²SCAN-D4 against ωB97M-V": {"on_each_member's_sign": {"agree": 3, "disagree": 0}, "on_each_pair's_order": {"agree": 3, "disagree": 0}, "mean_difference": 0.287, "mean_absolute_difference_as_percent_of_the_mean_size": 3.0, "mean_absolute_difference_in_changes_between_members_as_percent_of_their_mean_size": 7.6}, "B2GP-PLYP-D3(BJ) against ωB97M-V": {"on_each_member's_sign": {"agree": 3, "disagree": 0}, "on_each_pair's_order": {"agree": 3, "disagree": 0}, "mean_difference": 0.127, "mean_absolute_difference_as_percent_of_the_mean_size": 1.3, "mean_absolute_difference_in_changes_between_members_as_percent_of_their_mean_size": 10.5}}}, {"quantity": "the threshold at 0 K of dissociative attachment, with the electron on what remains, in eV", "methods_and_checks": ["A threshold is the least energy that an electron has to bring for the parts at rest, with no barrier or resonance calculated, and a negative one means that the step gives out energy. Single points in PySCF, in a triple-zeta basis with diffuse functions (quadruple zeta for CCSD(T)), on ωB97X-D3(BJ) structures, with a shared spin–orbit shift and, unless the value is vertical, zero-point energy. A member may never have been made. Each ion has the lowest form that any start reached. Other isomers weren't searched for, and may lie lower. Thresholds of attachment aren't checked against measurements."], "members": [{"member": "e⁻ + CuCp(NMe3) → Cu(NMe3)⁻ (as loosely held pieces) + Cp (X = Cp)", "note": "Cu(NMe3)⁻ has 1 stretched or broken Cu–N bond (4.71 Å). Without the long bond, its pieces are Cu (Hirshfeld charge -0.87) and C3H9N (Hirshfeld charge -0.12). So this value isn't comparable with an intact ion's.", "ωB97M-V": 2.64, "PBE0-D3(BJ)": 2.43, "r²SCAN-D4": 2.59, "B2GP-PLYP-D3(BJ)": 2.82}, {"member": "e⁻ + CuCl(NMe3) → Cu(NMe3)⁻ (as loosely held pieces) + Cl (X = Cl)", "note": "Cu(NMe3)⁻ has 1 stretched or broken Cu–N bond (4.71 Å). Without the long bond, its pieces are Cu (Hirshfeld charge -0.87) and C3H9N (Hirshfeld charge -0.12). So this value isn't comparable with an intact ion's.", "ωB97M-V": 4.37, "PBE0-D3(BJ)": 4.22, "r²SCAN-D4": 4.44, "B2GP-PLYP-D3(BJ)": 4.46, "CCSD(T)": 4.51}, {"member": "e⁻ + Cu(acac)(NMe3) → Cu(NMe3)⁻ (as loosely held pieces) + acac (X = acac, acetylacetonato)", "note": "Cu(NMe3)⁻ has 1 stretched or broken Cu–N bond (4.71 Å). Without the long bond, its pieces are Cu (Hirshfeld charge -0.87) and C3H9N (Hirshfeld charge -0.12). So this value isn't comparable with an intact ion's.", "ωB97M-V": 3.43, "PBE0-D3(BJ)": 3.25, "r²SCAN-D4": 3.49, "B2GP-PLYP-D3(BJ)": 3.7}], "agreement": {"margin": 0.05, "all methods": {"on_each_member's_sign": {"agree": 3, "disagree": 0}, "on_each_pair's_order": {"agree": 3, "disagree": 0}}, "PBE0-D3(BJ) against ωB97M-V": {"on_each_member's_sign": {"agree": 3, "disagree": 0}, "on_each_pair's_order": {"agree": 3, "disagree": 0}, "mean_difference": -0.18, "mean_absolute_difference_as_percent_of_the_mean_size": 5.2, "mean_absolute_difference_in_changes_between_members_as_percent_of_their_mean_size": 3.5}, "r²SCAN-D4 against ωB97M-V": {"on_each_member's_sign": {"agree": 3, "disagree": 0}, "on_each_pair's_order": {"agree": 3, "disagree": 0}, "mean_difference": 0.0267, "mean_absolute_difference_as_percent_of_the_mean_size": 1.7, "mean_absolute_difference_in_changes_between_members_as_percent_of_their_mean_size": 6.9}, "B2GP-PLYP-D3(BJ) against ωB97M-V": {"on_each_member's_sign": {"agree": 3, "disagree": 0}, "on_each_pair's_order": {"agree": 3, "disagree": 0}, "mean_difference": 0.18, "mean_absolute_difference_as_percent_of_the_mean_size": 5.2, "mean_absolute_difference_in_changes_between_members_as_percent_of_their_mean_size": 10.4}}}]}